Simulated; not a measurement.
{"formula": "CrN", "space_group": "P-6m2", "property": "surface energy and work function", "of": {"face": "(1 0 -1 0)", "terminations": ["N, with Cr at 0.80 Å beneath it as cut", "Cr, with N at 0.80 Å beneath it as cut"]}, "method": {"name": "r²SCAN on a slab", "program": "dft", "known_error": "In our r²SCAN tests on four faces of Fe and Ni, work functions were 0.25 to 1.0 eV too low, and Fe's mean surface energy matched measurement; other magnets' are untested."}, "notes": ["The slab was started in the crystal's magnetic order, and no other was tried at the face.", "The surface stress is rough: in our test on one face of a metal, it went from 0.8 to 1.9 N/m with the mesh and the thickness.", "The moments are sizes, for each element's outermost atoms, however deep those lie. Each is within a sphere whose radius is about 0.4 of its atom's shortest bond, so a change in that bond at the face changes the value by that alone.", "The cut breaks 28.3 Cr–Cr (2.71 to 2.81 Å) and 28.3 Cr–N (2.06 Å) bonds per nm², for the two new faces together.", "The slab's two sides differ, so its energy and stress are their means, and any pair of numbers is in the order of the terminations.", "The slab is bare and stoichiometric. A learned potential (PET-OMat) chose its cut and starting positions, from which r²SCAN relaxed it, with its middle held. A reconstruction may have been missed, and no other thickness was tried.", "The remaining notes are on the crystal's structure and ground state.", "r²SCAN can give a metal moments that are too large, or that the real one lacks, and can choose the wrong order."], "caution": "The crystal's structure or ground state is in some doubt; see the notes after the results.", "values": {"mean_surface_energy_J_per_m2": 1.94, "work_function_eV": [6.08, 4.24], "mean_tensile_surface_stress_averaged_over_directions_N_per_m": -0.7, "outer_atoms_move_out_from_slab_middle_A": [{"N": -0.16}, {"Cr": -0.16}], "moment_within_spheres_of_topmost_atoms_μB": [{"Cr": 1.41}, {"Cr": 2.32}], "their_moment_within_spheres_in_the_crystal_μB": [{"Cr": 1.79}, {"Cr": 1.79}]}, "structure": {"cell": {"a": 2.745, "c": 2.6}, "sites": [["Cr", "1a", 0, 0, 0], ["N", "1d", "1/3", "2/3", 0.5]], "relaxed_in": "r²SCAN", "starting_structure": "a calculated one from the Alexandria database", "slab": {"atoms": 24, "thickness_A": 14.4, "surface_cell": {"a": 3.76, "b": 3.76, "gamma": 92.6}}}, "ground_state": {"method": "r²SCAN", "program": "dft", "energy_above_hull_meV_per_atom": 333, "magnetic_order": "antiferromagnetic"}, "notes_on_the_results": {"notes": ["The remaining notes are on the crystal's structure and ground state.", "The crystal lies 333 meV per atom above another structure of this formula, a measured one (COD 9016422) in space group Fm-3m.", "In its magnetic order, a distortion strains the crystal by up to 0.8% and shifts atoms by up to 0.05 Å, which is averaged out in the structure that is given."]}, "run_times": {"this_property": ["The learned potential PET-OMat, first guess at the structure, which DFT may not use (8 atoms): 11 s on 4 vCPUs (AMD EPYC).", "The learned potential PET-OMat, screening and relaxations of candidate slabs, 4 runs: from 43 s (at most 96 atoms, 1 face) to 2.1 min (at most 96 atoms, 9 faces) on 16 vCPUs (AMD EPYC), summing to 4.6 min.", "r²SCAN relaxation in a fixed cell, 3 runs (spin-polarised, cell with vacuum): from 43 s (24 atoms, 100 k-points, 6 steps) to 3.5 min (32 atoms, 56 k-points, 8 steps) on 16 vCPUs (AMD EPYC), summing to 6.3 min.", "r²SCAN single point, 6 runs (spin-polarised): from 16 s (8 atoms, 3,150 k-points) to 5.8 min (48 atoms, 90 k-points, cell with vacuum) on 16 vCPUs (AMD EPYC), summing to 10 min.", "Together these used 5.7 vCPU-hours.", "These runs were for 3 cuts of its faces together."]}}